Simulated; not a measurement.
{"material": "VIr₃ on AlSb(110)", "family": "metallic compounds on III–V and II–VI semiconductors", "design": {"semiconductor": "AlSb", "face": "(110)", "contact": "VIr3"}, "name": "VIr₃ on AlSb(110)", "semiconductor": "AlSb", "semiconductor_face": "(110)", "contact": "VIr3", "contact_structure": "relaxed from COD 1538096", "contact_space_group": "Pm-3m", "spin": "none, so any magnetic order is left out", "terminating_element": null, "segregated_element": null, "method": "Periodic cells of alternating semiconductor and contact, each with two interfaces and its own orientation of the contact, which takes the strain. The learned potential PET-MAD chose each cell's endings and arrangement. Our DFT code then relaxed all but the semiconductor's middle in r²SCAN (PAW, 480 eV). A barrier joins r²SCAN's Fermi level to the bulk's HSE06 band edges through the electrostatic potential in that middle, with spin–orbit coupling in the valence edge. It and the interface energy are means of the cell's two interfaces. The interface energy is against the bulk semiconductor and the strained contact, whose strain energy is the learned potential's, at the chemical potentials given, which are in the middle of any range that is left free, and against the pure element for any added atoms. That with no reservoir has each cell at the potentials that favour it least, of those that the two crystals allow. A relaxation has settled once its forces are under 0.12 eV/Å and the next step promises under 0.03 eV, or once they are under 0.35 eV/Å and two steps have gained under 0.03 eV.", "check_against_measurements": {"summary": "This method failed its comparison with measurements on such contacts. Against 47 published barriers of cleanly laid contacts on III–V crystals, nearly all pure metals and two on an antimony-covered face, it was 0.30 eV off (root mean square), and 0.19 eV too low on average. The difference between two contacts on one crystal was 0.22 eV off, which is worse than the 0.17 eV of predicting none, though the difference between two semiconductors under one metal did beat that. These compounds, the ordered alloys and interface energies are unchecked. So these values are this method's, and aren't known to be a real contact's.", "properties": {}}, "notes": ["with one cell, the barrier is that of the arrangement found, and another search could give a different one", "every interface is clean and at 0 K; the search lets the outer 3 to 4 Å of each crystal mix, which for a reactive metal can take up most or all of the contact, as that may be only 11 Å thick", "the search is short and can miss the lowest arrangement, and the barriers have no image lowering or band bending", "the k-mesh is shifted to leave out the zone's centre, so states at a band's very edge aren't sampled; a negative barrier means that the Fermi level lies in the band, and its size is rough", "VASP supplied the band edges' small steps from the k-mesh to the true extrema, and the spin–orbit shift"], "electron_barrier_eV": 0.98, "hole_barrier_eV": 0.59, "hse06_band_gap_eV": 1.57, "interface_energy_J_per_m2": 0.72, "interface_energy_with_no_reservoir_J_per_m2": 1.11, "values_are": "means over the cells", "cells_without_a_result": 0, "barrier_standard_error_eV": 0.21, "barrier_standard_error_is": "from the difference between a cell's two interfaces", "chemical_potentials_against_the_elements_eV": {"Al": -0.27, "Sb": -0.27, "V": -1.07, "Ir": -0.36}, "cells": [{"contact_face": "(110)", "contact_strains_percent": [-0.7, -0.7], "area_angstrom2": 81.0, "formula": "Al41Ir68Sb37V20", "electron_barrier_eV": 0.98, "hole_barrier_eV": 0.59, "interface_energy_J_per_m2": 0.72, "rough_electron_barriers_at_the_semiconductors_upper_and_lower_faces_from_the_field_in_its_middle_eV": [0.78, 1.19], "depth_of_the_deepest_atom_whose_bonding_differs_from_the_bulks_angstrom": 4.4, "k_mesh": [4, 4, 1], "largest_force_eV_per_angstrom": 0.099, "relaxation_settled": true, "thickest_mixed_layer_angstrom": 0.0, "contact_atoms": 88, "contact_atoms_over_3.6_angstrom_from_the_semiconductors": 58, "structure_from_the_learned_potential": {"lattice_angstrom": [[4.37, 6.18, 0.0], [-8.74, 6.18, 0.0], [3.919, -2.054, 41.531]], "species": ["Ir", "Ir", "Ir", "Ir", "Ir", "Ir", "Ir", "Ir", "V", "Ir", "V", "V", "Ir", "Ir", "Ir", "V", "Ir", "Ir", "Ir", "Ir", "Ir", "Ir", "Ir", "Ir", "Al", "Al", "Al", "Al", "Sb", "Sb", "Al", "Al", "Sb", "Sb", "Al", "Sb", "Al", "Sb", "Sb", "Al", "Al", "Al", "Al", "Sb", "Sb", "Sb", "Al", "Al", "Al", "Sb", "Sb", "Sb", "Al", "Al", "Al", "Sb", "Sb", "Sb", "Al", "Al", "Al", "Sb", "Sb", "Sb", "Al", "Al", "Al", "Sb", "Sb", "Sb", "Al", "Al", "Al", "Sb", "Sb", "Sb", "Al", "Sb", "Al", "Al", "Sb", "Sb", "Al", "Sb", "Sb", "Al", "Sb", "Al", "Sb", "Al", "Al", "Al", "Sb", "Sb", "Sb", "Al", "Sb", "Sb", "Al", "Al", "Al", "Al", "Ir", "Ir", "Ir", "Ir", "Ir", "Ir", "Ir", "Ir", "Ir", "Ir", "V", "V", "Ir", "V", "V", "Ir", "Ir", "Ir", "Ir", "Ir", "Ir", "Ir", "Ir", "Ir", "V", "V", "V", "V", "Ir", "Ir", "Ir", "Ir", "Ir", "Ir", "Ir", "Ir", "Ir", "Ir", "Ir", "Ir", "V", "V", "V", "V", "Ir", "Ir", "Ir", "Ir", "Ir", "Ir", "Ir", "Ir", "Ir", "Ir", "Ir", "Ir", "V", "V", "V", "V", "Ir", "Ir", "Ir", "Ir"], "cartesian_positions_angstrom": [[-7.046, 7.921, -14.658], [1.679, 6.392, -14.636], [-0.505, 3.286, -14.625], [-4.865, 11.02, -14.634], [-2.683, 9.473, -14.622], [-0.495, 7.931, -14.605], [-4.858, 6.378, -14.594], [-2.686, 4.832, -14.581], [-2.662, 7.156, -13.451], [-7.05, 5.623, -13.385], [-0.508, 0.965, -13.356], [1.702, 4.059, -13.354], [-4.888, 8.711, -13.318], [-0.476, 5.59, -13.302], [-2.69, 2.522, -13.305], [-4.888, 4.044, -13.194], [-7.073, 7.953, -11.944], [1.733, 6.364, -11.914], [-2.715, 9.409, -11.92], [-4.852, 11.032, -11.921], [-0.488, 3.285, -11.888], [-4.792, 6.476, -11.84], [-0.5, 7.876, -11.852], [-2.645, 4.874, -11.827], [-6.796, 5.481, -10.956], [-2.721, 7.196, -10.795], [-2.805, 2.569, -10.699], [-0.53, 5.653, -10.586], [-0.447, 0.99, -10.45], [1.66, 4.094, -10.39], [-5.556, 7.95, -9.995], [-1.238, 9.101, -9.881], [-4.112, 5.01, -9.593], [-4.02, 10.125, -9.409], [0.036, 5.96, -7.885], [2.001, 7.836, -7.758], [4.226, 6.24, -7.656], [-1.981, 7.76, -7.625], [-6.584, 7.629, -7.556], [-4.256, 6.413, -7.348], [-2.185, 9.27, -5.463], [-6.555, 9.27, -5.463], [-2.185, 3.09, -5.463], [-4.37, 4.635, -5.463], [-4.37, 10.816, -5.463], [0.0, 4.635, -5.463], [-4.37, 6.18, -3.278], [-4.37, 12.361, -3.278], [0.0, 6.18, -3.278], [-2.185, 7.725, -3.278], [-6.555, 7.725, -3.278], [2.185, 7.725, -3.278], [-2.185, 9.27, -1.092], [-6.555, 9.27, -1.092], [-2.185, 3.09, -1.092], [-4.37, 4.635, -1.092], [-4.37, 10.816, -1.092], [0.0, 4.635, -1.092], [-4.37, 6.18, 1.092], [-8.74, 6.18, 1.092], [0.0, 6.18, 1.092], [-2.185, 7.725, 1.092], [-6.555, 7.725, 1.092], [2.185, 7.725, 1.092], [-2.185, 9.27, 3.278], [-6.555, 9.27, 3.278], [-2.185, 3.09, 3.278], [-4.37, 4.635, 3.278], [-4.37, 10.816, 3.278], [0.0, 4.635, 3.278], [-4.37, 6.18, 5.463], [-8.74, 6.18, 5.463], [0.0, 6.18, 5.463], [-2.185, 7.725, 5.463], [-6.555, 7.725, 5.463], [2.185, 7.725, 5.463], [-6.537, 9.283, 7.596], [-4.365, 10.81, 7.61], [-2.173, 3.136, 7.645], [-2.212, 9.221, 7.67], [-4.404, 4.601, 7.679], [0.039, 4.663, 7.686], [-0.013, 0.116, 9.676], [-6.518, 7.694, 9.734], [-2.217, 7.553, 9.806], [0.095, 6.233, 9.863], [-2.153, 1.684, 9.912], [-4.414, 6.032, 9.942], [-4.371, 10.807, 11.696], [2.147, 3.219, 11.754], [-2.334, 9.125, 11.914], [-1.993, 3.196, 12.164], [0.094, 4.918, 12.187], [-4.506, 4.478, 12.244], [-6.628, 7.774, 13.87], [-3.94, 11.693, 14.116], [-3.12, 8.268, 14.505], [-1.003, 1.944, 14.538], [-5.434, 5.186, 14.806], [1.357, 5.012, 14.802], [-3.24, 3.616, 14.936], [-0.877, 6.572, 14.974], [-3.143, 5.881, 16.04], [1.218, 7.392, 16.055], [-0.959, 8.978, 16.077], [3.375, 5.882, 16.07], [1.218, 2.802, 16.07], [-3.098, 10.495, 16.079], [-0.929, 4.3, 16.095], [-5.264, 7.424, 16.087], [-7.492, 6.637, 17.429], [-5.327, 9.754, 17.444], [-3.155, 8.216, 17.481], [-5.336, 5.105, 17.487], [-3.136, 3.555, 17.498], [-0.92, 1.984, 17.49], [1.239, 5.087, 17.491], [-0.954, 6.638, 17.514], [-5.321, 7.426, 18.774], [1.236, 2.776, 18.781], [-3.144, 10.51, 18.79], [3.434, 5.874, 18.789], [1.231, 7.421, 18.793], [-3.133, 5.868, 18.791], [-0.944, 8.957, 18.799], [-0.96, 4.33, 18.811], [-3.136, 3.555, 20.132], [-7.502, 6.647, 20.088], [-0.947, 6.642, 20.153], [-5.318, 9.732, 20.099], [-5.328, 5.107, 20.137], [-0.944, 2.005, 20.139], [-3.14, 8.195, 20.132], [1.245, 5.095, 20.137], [-0.947, 4.325, 21.496], [-5.321, 7.42, 21.496], [1.236, 7.416, 21.489], [-3.137, 10.507, 21.502], [-3.136, 5.874, 21.485], [1.235, 2.782, 21.503], [-0.952, 8.965, 21.491], [3.421, 5.874, 21.505], [-0.944, 2.006, 22.865], [-5.321, 5.1, 22.842], [1.244, 5.097, 22.825], [-3.135, 8.193, 22.832], [-3.133, 3.555, 22.842], [-7.503, 6.646, 22.849], [-0.947, 6.645, 22.844], [-5.322, 9.737, 22.855], [1.233, 2.78, 24.21], [-3.136, 5.876, 24.182], [3.422, 5.877, 24.2], [-0.951, 8.962, 24.191], [-0.949, 4.328, 24.203], [-5.322, 7.421, 24.202], [1.237, 7.419, 24.197], [-3.137, 10.511, 24.2], [-7.5, 6.65, 25.541], [-3.123, 3.553, 25.5], [-5.323, 9.732, 25.572], [-0.947, 6.64, 25.588], [-0.945, 2.012, 25.588], [-5.318, 5.102, 25.547], [1.24, 5.098, 25.541], [-3.135, 8.194, 25.548]]}, "structure_relaxed_in_r2scan": {"lattice_angstrom": [[4.37, 6.18, 0.0], [-8.74, 6.18, 0.0], [3.897, -2.023, 41.555]], "species": ["Ir", "Ir", "Ir", "Ir", "Ir", "Ir", "Ir", "Ir", "V", "Ir", "V", "V", "Ir", "Ir", "Ir", "V", "Ir", "Ir", "Ir", "Ir", "Ir", "Ir", "Ir", "Ir", "Al", "Al", "Al", "Al", "Sb", "Sb", "Al", "Al", "Sb", "Sb", "Al", "Sb", "Al", "Sb", "Sb", "Al", "Al", "Al", "Al", "Sb", "Sb", "Sb", "Al", "Al", "Al", "Sb", "Sb", "Sb", "Al", "Al", "Al", "Sb", "Sb", "Sb", "Al", "Al", "Al", "Sb", "Sb", "Sb", "Al", "Al", "Al", "Sb", "Sb", "Sb", "Al", "Al", "Al", "Sb", "Sb", "Sb", "Al", "Sb", "Al", "Al", "Sb", "Sb", "Al", "Sb", "Sb", "Al", "Sb", "Al", "Sb", "Al", "Al", "Al", "Sb", "Sb", "Sb", "Al", "Sb", "Sb", "Al", "Al", "Al", "Al", "Ir", "Ir", "Ir", "Ir", "Ir", "Ir", "Ir", "Ir", "Ir", "Ir", "V", "V", "Ir", "V", "V", "Ir", "Ir", "Ir", "Ir", "Ir", "Ir", "Ir", "Ir", "Ir", "V", "V", "V", "V", "Ir", "Ir", "Ir", "Ir", "Ir", "Ir", "Ir", "Ir", "Ir", "Ir", "Ir", "Ir", "V", "V", "V", "V", "Ir", "Ir", "Ir", "Ir", "Ir", "Ir", "Ir", "Ir", "Ir", "Ir", "Ir", "Ir", "V", "V", "V", "V", "Ir", "Ir", "Ir", "Ir"], "cartesian_positions_angstrom": [[-7.034, 7.895, -14.689], [1.702, 6.366, -14.664], [-0.493, 3.253, -14.656], [-4.849, 10.995, -14.68], [-2.654, 9.433, -14.64], [-0.495, 7.905, -14.622], [-4.84, 6.348, -14.622], [-2.679, 4.817, -14.6], [-2.657, 7.126, -13.456], [-7.044, 5.593, -13.406], [-0.488, 0.933, -13.348], [1.713, 4.032, -13.343], [-4.888, 8.7, -13.35], [-0.451, 5.556, -13.318], [-2.68, 2.496, -13.319], [-4.857, 4.003, -13.229], [-7.05, 7.902, -11.964], [1.744, 6.327, -11.948], [-2.693, 9.383, -11.944], [-4.822, 11.001, -11.964], [-0.471, 3.256, -11.94], [-4.761, 6.449, -11.86], [-0.491, 7.837, -11.857], [-2.617, 4.852, -11.825], [-6.769, 5.451, -10.957], [-2.701, 7.176, -10.802], [-2.794, 2.522, -10.682], [-0.516, 5.624, -10.505], [-0.436, 0.951, -10.454], [1.663, 4.061, -10.417], [-5.549, 7.933, -9.999], [-1.22, 9.083, -9.882], [-4.087, 4.994, -9.602], [-4.021, 10.104, -9.441], [-0.035, 5.973, -7.865], [1.962, 7.84, -7.718], [4.183, 6.279, -7.657], [-2.025, 7.787, -7.606], [-6.595, 7.612, -7.548], [-4.264, 6.401, -7.352], [-2.185, 9.27, -5.463], [-6.555, 9.27, -5.463], [-2.185, 3.09, -5.463], [-4.37, 4.635, -5.463], [-4.37, 10.816, -5.463], [0.0, 4.635, -5.463], [-4.37, 6.18, -3.278], [-4.37, 12.361, -3.278], [0.0, 6.18, -3.278], [-2.185, 7.725, -3.278], [-6.555, 7.725, -3.278], [2.185, 7.725, -3.278], [-2.185, 9.27, -1.092], [-6.555, 9.27, -1.092], [-2.185, 3.09, -1.092], [-4.37, 4.635, -1.092], [-4.37, 10.816, -1.092], [0.0, 4.635, -1.092], [-4.37, 6.18, 1.092], [-8.74, 6.18, 1.092], [0.0, 6.18, 1.092], [-2.185, 7.725, 1.092], [-6.555, 7.725, 1.092], [2.185, 7.725, 1.092], [-2.185, 9.27, 3.278], [-6.555, 9.27, 3.278], [-2.185, 3.09, 3.278], [-4.37, 4.635, 3.278], [-4.37, 10.816, 3.278], [0.0, 4.635, 3.278], [-4.37, 6.18, 5.463], [-8.74, 6.18, 5.463], [0.0, 6.18, 5.463], [-2.185, 7.725, 5.463], [-6.555, 7.725, 5.463], [2.185, 7.725, 5.463], [-6.524, 9.275, 7.597], [-4.354, 10.806, 7.601], [-2.158, 3.123, 7.645], [-2.199, 9.213, 7.677], [-4.388, 4.59, 7.659], [0.048, 4.659, 7.672], [0.014, 0.093, 9.678], [-6.488, 7.677, 9.717], [-2.199, 7.549, 9.818], [0.114, 6.224, 9.853], [-2.125, 1.671, 9.898], [-4.388, 6.009, 9.923], [-4.321, 10.8, 11.699], [2.214, 3.188, 11.734], [-2.302, 9.104, 11.943], [-1.937, 3.187, 12.14], [0.169, 4.873, 12.143], [-4.466, 4.463, 12.24], [-6.622, 7.765, 13.838], [-3.907, 11.736, 14.107], [-3.107, 8.268, 14.524], [-1.05, 1.965, 14.524], [-5.427, 5.187, 14.803], [1.309, 5.037, 14.795], [-3.242, 3.626, 15.003], [-0.902, 6.591, 15.008], [-3.158, 5.89, 16.071], [1.205, 7.397, 16.085], [-0.959, 8.989, 16.102], [3.365, 5.878, 16.055], [1.205, 2.801, 16.042], [-3.11, 10.507, 16.066], [-0.944, 4.316, 16.106], [-5.275, 7.445, 16.082], [-7.499, 6.646, 17.456], [-5.344, 9.759, 17.458], [-3.154, 8.209, 17.504], [-5.351, 5.112, 17.477], [-3.139, 3.561, 17.531], [-0.935, 1.995, 17.462], [1.225, 5.099, 17.501], [-0.964, 6.648, 17.529], [-5.326, 7.427, 18.787], [1.225, 2.79, 18.795], [-3.151, 10.509, 18.798], [3.416, 5.878, 18.806], [1.23, 7.419, 18.813], [-3.148, 5.884, 18.811], [-0.964, 8.971, 18.816], [-0.955, 4.334, 18.821], [-3.147, 3.567, 20.134], [-7.514, 6.659, 20.079], [-0.954, 6.644, 20.151], [-5.329, 9.737, 20.084], [-5.34, 5.114, 20.14], [-0.951, 2.01, 20.14], [-3.152, 8.201, 20.143], [1.239, 5.1, 20.156], [-0.954, 4.328, 21.508], [-5.326, 7.423, 21.509], [1.233, 7.422, 21.504], [-3.14, 10.513, 21.513], [-3.148, 5.882, 21.503], [1.223, 2.79, 21.514], [-0.962, 8.971, 21.502], [3.409, 5.883, 21.516], [-0.951, 2.01, 22.867], [-5.334, 5.109, 22.842], [1.233, 5.102, 22.835], [-3.149, 8.202, 22.841], [-3.142, 3.559, 22.854], [-7.515, 6.653, 22.86], [-0.956, 6.651, 22.846], [-5.33, 9.742, 22.856], [1.223, 2.789, 24.212], [-3.145, 5.881, 24.186], [3.41, 5.884, 24.203], [-0.962, 8.97, 24.189], [-0.953, 4.324, 24.205], [-5.327, 7.425, 24.2], [1.237, 7.423, 24.201], [-3.142, 10.513, 24.196], [-7.505, 6.644, 25.564], [-3.146, 3.566, 25.519], [-5.325, 9.731, 25.605], [-0.959, 6.649, 25.616], [-0.951, 2.016, 25.591], [-5.326, 5.106, 25.543], [1.228, 5.103, 25.556], [-3.147, 8.199, 25.548]]}}], "notes_on_the_results": {"notes": ["the search could add or remove atoms at the chemical potentials given, as if from a reservoir, and the interface energy includes what that gained; had the two crystals been their only source, with pure elements left over, the same cells would give 1.11 J/m², or less if those elements reacted in turn"]}, "run_times": ["structure search with the learned potential PET-MAD, 3 runs (102 to 166 atoms): 665 to 1,013 s each on 16 vCPUs (AMD EPYC, Intel Xeon).", "r²SCAN relaxation in our DFT code (166 atoms): 283 s on 16 vCPUs (AMD EPYC).", "r²SCAN single point in our DFT code (166 atoms): 644 s on 60 vCPUs (AMD EPYC)."]}